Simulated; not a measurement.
{"formula": "C16H12N2O2", "space_group": "P-1", "property": "effective masses", "method": {"name": "r²SCAN+rVV10 without spin–orbit coupling or phonons, as the bare bands' conductivity masses, averaged over each edge's carriers at 300 K", "program": "The DFT code and BoltzTraP2 26.3.1"}, "notes": ["A carrier's mass is the harmonic mean over directions.", "The distance to the next band is the least at one k-point, among the states within 0.1 eV of the edge.", "Coordinates of k are in the reciprocal axes of the conventional cell.", "The remaining notes are on the crystal's structure and ground state.", "In a crystal of molecules, the gap in r²SCAN+rVV10 was typically 35 to 45% narrower than by G₀W₀ in our tests."], "caution": "Some of these results are doubtful; see the notes after them.", "values": {"electron_mass_mₑ": 2.5, "electron_masses_by_direction_mₑ": {"at 14° from [01−1]": 1.3, "at 8° from the normal to the bc plane": 3.1, "at 8° from [011]": 7.0}, "electron_density_of_states_mass_mₑ": 2.8, "effective_density_of_conduction_states_at_300_K_per_cm3": 1.2e+20, "conduction_bottom_at": "zone-boundary point k = (0.5, 0, 0.5)", "distance_to_the_next_conduction_band_eV": 0.35, "hole_mass_mₑ": 4.2, "hole_masses_by_direction_mₑ": {"at 4° from [01−1]": 2.1, "at 25° from [1−1−1]": 5.3, "at 20° from a": 23}, "hole_density_of_states_mass_mₑ": 7.2, "effective_density_of_valence_states_at_300_K_per_cm3": 4.8e+20, "valence_top_at": "near k = (0.3, 0.23, −0.26)", "distance_to_the_next_valence_band_eV": 0.15}, "structure": {"cell": {"a": 5.742, "b": 6.592, "c": 8.651, "alpha": 77.88, "beta": 71.02, "gamma": 66.77}, "sites": [["C", "2i", 0.0016, 0.454, 0.209], ["C", "2i", 0.0577, 0.8052, 0.1015], ["C", "2i", 0.0547, 0.2561, 0.302], ["C", "2i", 0.2037, 0.0631, 0.8894], ["C", "2i", 0.2263, 0.2077, 0.4008], ["C", "2i", 0.2613, 0.8677, 0.9916], ["C", "2i", 0.2818, 0.5663, 0.307], ["C", "2i", 0.3347, 0.357, 0.404], ["H", "2i", 0.0328, 0.86, 0.7022], ["H", "2i", 0.1329, 0.4941, 0.8666], ["H", "2i", 0.27, 0.0499, 0.4752], ["H", "2i", 0.3614, 0.1132, 0.8036], ["H", "2i", 0.4645, 0.765, 0.9851], ["H", "2i", 0.4591, 0.3281, 0.4836], ["O", "2i", 0.3655, 0.7125, 0.3079], ["N", "2i", 0.1164, 0.602, 0.2055]], "relaxed_in": "r²SCAN+rVV10", "starting_structure": "a measured one from the Crystallography Open Database"}, "ground_state": {"method": "r²SCAN+rVV10", "program": "dft", "energy_above_hull_meV_per_atom": 214, "magnetic_order": "none"}, "notes_on_the_results": {"notes": ["The remaining notes are on the crystal's structure and ground state.", "Its volume ends 7% smaller than in the measured structure from which it began. The calculation leaves out thermal and zero-point expansion."], "on_the_method": {"known_error": "We have no test on crystals of molecules or on bands as narrow as its holes', whose masses depend strongly on the functional, and whose real carriers often hop as small polarons."}}, "run_times": {"this_property": ["r²SCAN+rVV10 single point with band energies, 6 runs (32 atoms, 32 k-points): from 4 s (bands at 1 k-point) to 13 s (bands at 320 k-points) on 16 vCPUs, summing to 57 s.", "BoltzTraP2, band interpolation and Boltzmann transport (32 atoms, 4 bands, 391 irreducible k-points): 11 s on 4 vCPUs (AMD EPYC).", "Together these used 16 vCPU-minutes."]}}